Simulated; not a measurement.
{"material": "amorphous SiO₂/largely crystalline HfO₂ with an oxide layer of 50% Hg and 50% Sn", "family": "dipole layers between amorphous silica and largely crystalline hafnia", "design": {"dopant": "Hg", "codopant": "Sn", "share": 50}, "added_cations_1e14_per_cm2": {"Hg": 3.63, "Sn": 3.63}, "method": "Learned potentials made this structure. NEP89 quenched the two films, and PET-MAD relaxed them, and then, with every mass set to 25 u, melted the middle of the stack at 5000 K, held it at 3200 K for 4.5 ps, cooled it to 1400 K in 9 ps and then to 100 K, and relaxed it. r²SCAN at 500 eV (PAW, Γ point, dipole correction) then relaxed it for up to 12 steps, towards 0.12 eV/Å. Atoms tagged 0 stayed where the potentials put them, and those tagged 2 moved as one body. The undoped stacks' and crystalline oxides' values were calculated beforehand in the DFT code, with the same PAW files. A threshold shift is the vacuum step of a blank, which is the same stack with a layer of HfO₂, less this stack's.", "check_against_measurements": "This method missed its check: for six elements, differences between mean shifts were 0.32 V off, where 0.25 was allowed and predicting no change gives 0.44. That supports a large change's direction, and not its size. The other quantities are unchecked. No measured shift was compared for Hg. No measured shift was compared for Sn.", "limits": "There is no silicon channel, gate metal or fixed charge, and the layer was put at the interface by hand. The potentials have no explicit long-range electrostatics. PET-MAD's energies favour large dipoles more than r²SCAN's do, so it probably exaggerates differences between layers. The slab's free faces can set its gap. The melt's height is fixed by an assumed volume for each oxide, which the added thickness mostly repeats.", "note": "This is one small glass. Its step scatters from glass to glass by 0.6 to 1.2 V, depending on the layer, so only the mean of many is a prediction. A state's shares are as the DFT code divides it among the atoms, and another division would give other shares.", "zero_of_the_shifts": "The blank only adds HfO₂ to HfO₂, which should shift nothing, yet its vacuum step lies 0.26 ± 0.05 V from that of the stack with no layer, for an unknown cause. So the zero of these shifts is unsure by about that much, and those from the blank were mostly more negative than the measured ones.", "threshold_shift_of_all_cells_V": {"mean": -0.387, "standard_error": 0.074, "cells": 104, "mean_from_the_stack_with_no_layer": -0.126}, "r2SCAN": {"vacuum_step_hafnia_less_silica_eV": -0.172, "slab_gap_eV": 2.349, "highest_filled_state_shares": {"Si": 0.0, "O": 0.95, "Hf": 0.04, "Sn": 0.0, "Hg": 0.0}, "lowest_empty_state_shares": {"Si": 0.04, "O": 0.55, "Hf": 0.01, "Sn": 0.08, "Hg": 0.31}, "threshold_shift_V": -1.336, "largest_force_left_eV_per_angstrom": 0.615, "dopants": {"Hg": {"effective_coordination_number": 2.15, "oxygen_bond_angstrom": 2.021, "share_of_its_oxygens_on_Si": 0.75, "share_of_its_oxygens_on_Hf": 0.25}, "Sn": {"effective_coordination_number": 4.64, "oxygen_bond_angstrom": 2.0, "share_of_its_oxygens_on_Si": 0.25, "share_of_its_oxygens_on_Hf": 0.56}}, "Si_O_Si_bridges": 42, "oxygens_on_one_Si": 12, "O_O_bonds": 0}, "structure_from_the_learned_potentials": {"cell_angstrom": [10.5, 10.5, 29.0], "elements": "Si O O O O O O Si O Si O O Si O Si Si O O O O O O O Si O Si Si Si O Si O O Si O Si O O O Si Si O O O O O O Si Si O O O O O O Si Si O O O O O Si Si O O O O Si O Si O Si O Hf Hf O Hf Hf Hf O O Hf Hf O O Hf Hf O Hf O O O O O O O Hf O Hf Hf O O O Hf O O O O O O Hf O O Hf O O O Hf O O O Hf O O O Hf O Hf O O O O O O O Hf Hf O Hf Hf O O O O Sn O O Sn O O O Hg Sn O O Sn Hg O O Hg O Hg O O", "tags": "00010101010100010110011010101001110000010110100111100011001011001011111012222121222122121121212221111221221122111111122222211221112121211221211111111111111111111111", "positions_angstrom": [[4.192, 7.309, 6.153], [10.113, 2.678, 6.829], [5.676, 0.878, 5.031], [4.48, 4.417, 11.895], [7.445, 2.252, 6.536], [4.491, 7.661, 12.97], [2.158, 2.069, 6.307], [5.522, 8.184, 11.838], [2.629, 6.923, 5.925], [1.898, 1.191, 12.754], [1.363, 6.406, 8.254], [2.52, 5.124, 10.3], [7.486, 5.762, 8.487], [6.693, 7.176, 8.374], [5.198, 10.013, 5.85], [8.497, 0.3, 9.655], [8.448, 8.192, 6.286], [7.644, 5.348, 10.028], [9.016, 5.923, 12.267], [10.499, 6.681, 5.886], [5.989, 3.708, 5.163], [4.122, 3.105, 9.733], [10.256, 8.251, 11.815], [3.377, 1.341, 7.103], [8.732, 10.129, 12.965], [1.363, 6.176, 6.626], [10.44, 1.061, 16.678], [5.959, 2.256, 5.913], [4.634, 0.594, 10.384], [1.162, 3.162, 6.989], [6.44, 9.789, 6.871], [7.002, 4.403, 12.323], [1.338, 4.959, 9.185], [9.785, 0.062, 10.603], [8.837, 1.728, 7.134], [5.156, 6.067, 5.793], [8.263, 9.516, 8.689], [6.666, 4.734, 7.533], [5.213, 7.354, 8.991], [10.04, 7.029, 12.864], [4.788, 8.552, 5.247], [3.078, 0.905, 13.803], [4.876, 5.795, 9.571], [4.737, 2.256, 7.013], [7.237, 0.586, 10.578], [1.644, 3.34, 8.545], [6.424, 5.077, 5.939], [5.882, 0.613, 11.402], [7.678, 1.742, 19.662], [6.091, 9.672, 18.36], [0.892, 6.125, 13.011], [8.926, 6.031, 7.804], [8.643, 1.626, 8.741], [3.774, 10.405, 6.519], [5.662, 3.565, 12.666], [7.566, 5.73, 11.598], [4.245, 7.67, 7.75], [7.83, 5.786, 5.438], [5.003, 8.286, 10.282], [1.404, 4.589, 6.302], [0.722, 1.815, 20.056], [10.022, 9.846, 12.043], [8.938, 6.659, 6.293], [8.978, 0.225, 6.521], [0.819, 2.423, 16.537], [2.813, 1.052, 8.6], [10.442, 4.814, 9.97], [3.458, 1.621, 9.985], [2.417, 1.635, 11.246], [4.065, 4.612, 10.326], [6.765, 7.131, 11.823], [8.029, 9.513, 7.079], [9.454, 0.916, 15.407], [9.526, 1.706, 23.542], [4.278, 9.539, 22.441], [0.78, 8.1, 23.966], [6.027, 1.704, 23.543], [0.832, 3.223, 18.591], [9.526, 6.955, 23.541], [4.307, 7.088, 19.977], [2.528, 8.423, 22.149], [7.776, 9.542, 22.445], [2.528, 6.952, 23.538], [4.188, 4.585, 20.194], [0.774, 5.66, 23.908], [0.777, 4.289, 22.44], [9.456, 5.876, 19.776], [7.772, 5.662, 23.915], [2.68, 0.844, 19.858], [2.76, 9.943, 18.413], [7.778, 2.854, 23.969], [9.618, 1.582, 18.055], [6.028, 3.175, 22.153], [6.964, 6.072, 15.32], [7.779, 8.104, 23.969], [4.277, 8.101, 23.967], [7.776, 4.292, 22.443], [8.959, 6.857, 17.828], [6.037, 0.529, 19.905], [5.286, 6.522, 16.19], [7.766, 9.825, 20.391], [2.528, 3.172, 22.148], [4.275, 2.851, 23.967], [4.256, 8.545, 18.568], [7.772, 0.413, 23.917], [9.515, 0.453, 21.958], [4.308, 8.369, 16.258], [4.322, 9.791, 20.331], [0.78, 2.851, 23.966], [2.523, 0.448, 21.956], [2.415, 6.001, 19.772], [7.672, 7.072, 19.977], [0.748, 4.604, 20.323], [4.124, 3.529, 18.221], [0.699, 10.153, 16.902], [6.481, 0.491, 14.869], [4.551, 1.848, 19.795], [0.778, 9.539, 22.441], [9.526, 8.427, 22.153], [6.023, 0.452, 21.957], [0.774, 0.41, 23.91], [4.277, 4.29, 22.44], [2.524, 5.698, 21.956], [9.567, 4.335, 18.406], [2.522, 7.448, 18.231], [6.028, 6.952, 23.542], [6.021, 5.701, 21.955], [5.984, 5.794, 19.843], [0.867, 9.83, 20.238], [6.117, 4.271, 18.472], [4.278, 0.41, 23.913], [0.567, 7.115, 19.72], [6.028, 8.426, 22.154], [4.854, 2.084, 17.003], [9.515, 5.702, 21.956], [7.88, 3.292, 18.417], [9.496, 0.503, 19.851], [9.527, 3.177, 22.153], [2.528, 1.703, 23.54], [0.993, 8.825, 18.473], [4.277, 5.659, 23.912], [2.296, 4.657, 18.306], [7.796, 4.548, 20.313], [9.448, 9.401, 18.598], [8.772, 6.657, 15.827], [9.466, 7.711, 14.226], [2.57, 2.198, 18.406], [8.205, 10.027, 14.853], [7.685, 3.016, 16.477], [4.323, 4.972, 16.682], [10.26, 5.398, 15.81], [2.688, 6.893, 12.922], [7.711, 8.407, 18.423], [7.919, 8.608, 16.212], [0.928, 10.398, 12.637], [6.122, 2.3, 15.581], [3.691, 9.92, 15.073], [5.935, 7.065, 17.997], [5.393, 3.545, 14.24], [0.315, 3.644, 11.542], [5.805, 2.013, 12.207], [0.194, 3.758, 14.759], [5.854, 9.721, 12.265], [0.909, 2.495, 13.127]]}, "structure_after_r2SCAN": {"cell_angstrom": [10.5, 10.5, 29.0], "elements": "Si O O O O O O Si O Si O O Si O Si Si O O O O O O O Si O Si Si Si O Si O O Si O Si O O O Si Si O O O O O O Si Si O O O O O O Si Si O O O O O Si Si O O O O Si O Si O Si O Hf Hf O Hf Hf Hf O O Hf Hf O O Hf Hf O Hf O O O O O O O Hf O Hf Hf O O O Hf O O O O O O Hf O O Hf O O O Hf O O O Hf O O O Hf O Hf O O O O O O O Hf Hf O Hf Hf O O O O Sn O O Sn O O O Hg Sn O O Sn Hg O O Hg O Hg O O", "tags": "00010101010100010110011010101001110000010110100111100011001011001011111012222121222122121121212221111221221122111111122222211221112121211221211111111111111111111111", "positions_angstrom": [[4.192, 7.309, 6.153], [10.113, 2.678, 6.829], [5.676, 0.878, 5.031], [4.481, 4.428, 11.883], [7.445, 2.252, 6.536], [4.614, 7.633, 12.988], [2.158, 2.069, 6.307], [5.578, 8.234, 11.83], [2.629, 6.923, 5.925], [1.84, 1.298, 12.666], [1.363, 6.406, 8.254], [2.514, 5.115, 10.285], [7.486, 5.762, 8.487], [6.693, 7.176, 8.374], [5.198, 10.013, 5.85], [8.492, 0.307, 9.647], [8.448, 8.192, 6.286], [7.634, 5.348, 10.03], [9.063, 5.99, 12.222], [10.499, 6.681, 5.886], [5.989, 3.708, 5.163], [4.139, 3.127, 9.69], [10.28, 8.308, 11.583], [3.377, 1.341, 7.103], [8.804, 10.158, 12.886], [1.363, 6.176, 6.626], [10.655, 1.507, 16.463], [5.959, 2.256, 5.913], [4.596, 0.642, 10.438], [1.162, 3.162, 6.989], [6.44, 9.789, 6.871], [6.996, 4.519, 12.372], [1.339, 4.961, 9.172], [9.814, 0.15, 10.546], [8.837, 1.728, 7.134], [5.156, 6.067, 5.793], [8.263, 9.516, 8.689], [6.666, 4.734, 7.533], [5.213, 7.354, 8.991], [10.172, 7.095, 12.659], [4.788, 8.552, 5.247], [3.035, 1.132, 13.702], [4.865, 5.81, 9.57], [4.737, 2.256, 7.013], [7.213, 0.552, 10.549], [1.644, 3.34, 8.545], [6.424, 5.077, 5.939], [5.881, 0.666, 11.409], [8.036, 2.414, 19.576], [6.451, 10.22, 18.098], [1.006, 6.158, 12.627], [8.926, 6.031, 7.804], [8.643, 1.626, 8.741], [3.774, 10.405, 6.519], [5.679, 3.619, 12.682], [7.598, 5.798, 11.593], [4.245, 7.67, 7.75], [7.83, 5.786, 5.438], [5.014, 8.302, 10.282], [1.404, 4.589, 6.302], [1.067, 2.421, 19.61], [10.084, 9.88, 11.948], [8.938, 6.659, 6.293], [8.978, 0.225, 6.521], [1.062, 2.857, 16.367], [2.813, 1.052, 8.6], [10.405, 4.847, 9.88], [3.445, 1.666, 9.972], [2.348, 1.755, 11.164], [4.062, 4.616, 10.318], [6.856, 7.237, 11.748], [8.029, 9.513, 7.079], [9.733, 1.4, 15.111], [9.872, 2.372, 23.295], [4.624, 10.205, 22.194], [1.125, 8.766, 23.719], [6.373, 2.37, 23.296], [1.283, 3.841, 18.228], [9.872, 7.621, 23.294], [4.664, 7.726, 19.766], [2.874, 9.089, 21.902], [8.122, 10.208, 22.198], [2.873, 7.618, 23.291], [4.559, 5.228, 19.991], [1.12, 6.326, 23.661], [1.123, 4.955, 22.193], [9.836, 6.405, 19.553], [8.118, 6.328, 23.668], [2.988, 1.436, 19.594], [3.089, 10.528, 18.127], [8.124, 3.52, 23.721], [9.672, 1.94, 17.725], [6.373, 3.841, 21.906], [7.245, 6.537, 15.094], [8.124, 8.77, 23.722], [4.622, 8.766, 23.72], [8.121, 4.958, 22.196], [9.265, 7.296, 17.618], [6.349, 1.243, 19.565], [5.585, 6.906, 16.026], [8.046, 10.485, 20.112], [2.873, 3.838, 21.901], [4.621, 3.517, 23.72], [4.609, 9.148, 18.341], [8.118, 1.079, 23.67], [9.861, 1.119, 21.71], [4.612, 8.767, 16.027], [4.673, 10.448, 20.035], [1.125, 3.517, 23.719], [2.868, 1.114, 21.709], [2.757, 6.63, 19.566], [8.047, 7.713, 19.76], [1.119, 5.238, 20.071], [4.571, 4.095, 18.257], [0.943, 10.61, 16.621], [6.735, 1.008, 14.853], [4.767, 2.516, 19.817], [1.123, 10.205, 22.193], [9.872, 9.093, 21.906], [6.368, 1.118, 21.71], [1.12, 1.076, 23.663], [4.623, 4.956, 22.193], [2.87, 6.364, 21.708], [9.932, 4.787, 18.219], [2.875, 8.018, 18.004], [6.373, 7.618, 23.295], [6.367, 6.367, 21.708], [6.385, 6.488, 19.648], [1.221, 10.464, 19.988], [6.519, 4.987, 18.306], [4.623, 1.075, 23.666], [0.918, 7.712, 19.485], [6.374, 9.091, 21.906], [5.987, 2.525, 17.583], [9.86, 6.368, 21.709], [8.189, 3.855, 18.218], [9.775, 1.063, 19.605], [9.872, 3.842, 21.906], [2.873, 2.369, 23.293], [1.338, 9.387, 18.262], [4.622, 6.324, 23.664], [2.736, 5.242, 18.123], [8.175, 5.186, 20.079], [9.798, 9.863, 18.445], [9.071, 6.971, 15.667], [9.844, 7.838, 14.044], [3.057, 2.76, 18.042], [8.409, 10.512, 14.76], [8.098, 3.788, 16.172], [4.766, 5.234, 16.445], [10.516, 5.654, 15.613], [2.788, 6.929, 12.799], [8.057, 8.959, 18.17], [8.285, 9.033, 16.028], [0.987, 10.426, 12.551], [6.525, 2.792, 15.664], [3.78, 10.186, 14.895], [6.261, 7.621, 17.758], [5.387, 3.578, 14.252], [0.206, 3.642, 11.428], [5.885, 2.095, 12.157], [0.169, 3.984, 14.532], [5.839, 9.779, 12.287], [0.771, 2.53, 13.023]]}, "run_times": ["melt and quench of 2 cells with the learned potential PET-MAD, 64 runs (164 atoms): 2,399 to 5,592 s each on 4 vCPUs (AMD EPYC, Intel Xeon).", "r²SCAN relaxation, 123 runs (164 atoms): 128 to 1,615 s each on 16 vCPUs (AMD EPYC, Intel Xeon).", "HSE06 single point, 4 runs (164 atoms): 412 to 1,012 s each on 16 vCPUs (AMD EPYC, Intel Xeon)."]}